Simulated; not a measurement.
{"series": "On the (110) face of a rutile difluoride, TiCl₄ hands one Cl to a metal atom, and leaves with one of the surface's halogen atoms", "what_changes": "the compound", "about": "These values are gathered from the members' own records, and the series may have further members that aren't given here. A pair of members is compared in the methods that have both. The methods disagree on it if two put it in opposite orders, each by more than any stated margin, and it's otherwise too close to tell if one is within that margin. Signs are counted likewise. A percentage is null where the mean size is within the margin. Agreement between methods doesn't show that they're right.", "quantities": [{"quantity": "the largest rise on the whole way from the reactants to the products, any desorption included, in eV", "methods_and_checks": ["A model of a step in thermal atomic layer etching. Materials and reagents are varied systematically, so this pair needn't be a known or workable etch. A star marks what is bound to the surface. Each gas is the one written molecule, though some would condense or form dimers, as those of Al and Ga do strongly. Plane-wave PAW DFT on slabs in the DFT code, with no zero-point terms. A learned potential proposed the structures, r²SCAN+rVV10 converged them, and any other method is a single point on those. This sort missed our check against the temperatures at which chlorosilanes begin to exchange Cl for F on fluoride powders, which tests only an order. Over 14 cases, the path's highest point over the free reagent in r²SCAN+rVV10 put 16 of 22 like pairs (73%) in the measured order, where the mark was 75% and chance gives 50%. No other reagent or sort of surface was tested. Si(CH₃)₄, which doesn't react, lay above SiCl₄ on 5 of the 5 fluorides that have both values, where the mark was 5 of 6. No single step's measured barrier was found. RPBE has no dispersion term, so can put a state that dispersion binds, as it does a large adsorbed molecule, far too high. The methods' agreement is therefore also counted without it. A search with twice the effort and another seed led DFT to a highest saddle or a product over 0.1 eV lower in 8 of 28 repeated cases (by up to 1.19 eV), and to another sort of outcome in 3. On bare oxides alone, it found a lower one in 4 of 7. "], "members": [{"member": "MgF₂", "note": "F* + TiCl₄ → Cl* + TiFCl₃. Ti goes to a bridging F that isn't bonded to that Mg atom. Once the gas had left, the ligand moved to another atom. The path was followed only to where the leaving halogen is still bonded to the surface, so a saddle may follow, and the rise may be larger. No saddle was found on its path. Its own record lists a doubt.", "r²SCAN+rVV10": 1.61, "HSE06-D3(BJ)": 1.57, "rev-vdW-DF2": 1.29, "RPBE": 0.28, "ωB97M-V": 1.54}, {"member": "ZnF₂", "note": "F* + TiCl₄ → Cl* + TiFCl₃. Ti goes to a bridging F of the same Zn atom. The path's last stretch only trades one F for another, and may not be needed. In r²SCAN+rVV10 this path's own products lie 0.6 eV above the saddle. In r²SCAN+rVV10 another proposed path, which the kept run didn't follow, has a saddle 0.5 eV lower. Its own record lists a doubt.", "r²SCAN+rVV10": 1.82, "HSE06-D3(BJ)": 1.58, "rev-vdW-DF2": 1.24, "RPBE": 1.6, "ωB97M-V": 1.73}], "agreement": {"margin": 0.03, "all methods but RPBE": {"on_each_member's_sign": {"agree": 2, "disagree": 0}, "on_each_pair's_order": {"agree": 0, "disagree": 1}}, "all methods": {"on_each_member's_sign": {"agree": 2, "disagree": 0}, "on_each_pair's_order": {"agree": 0, "disagree": 1}}, "HSE06-D3(BJ) against r²SCAN+rVV10": {"on_each_member's_sign": {"agree": 2, "disagree": 0}, "on_each_pair's_order": {"agree": 0, "disagree": 0, "too_close_to_tell": 1}, "mean_difference": -0.14, "mean_absolute_difference_as_percent_of_the_mean_size": 8.2, "mean_absolute_difference_in_changes_between_members_as_percent_of_their_mean_size": 95.2}, "rev-vdW-DF2 against r²SCAN+rVV10": {"on_each_member's_sign": {"agree": 2, "disagree": 0}, "on_each_pair's_order": {"agree": 0, "disagree": 1}, "mean_difference": -0.45, "mean_absolute_difference_as_percent_of_the_mean_size": 26.2, "mean_absolute_difference_in_changes_between_members_as_percent_of_their_mean_size": 123.8}, "ωB97M-V against r²SCAN+rVV10": {"on_each_member's_sign": {"agree": 2, "disagree": 0}, "on_each_pair's_order": {"agree": 1, "disagree": 0}, "mean_difference": -0.08, "mean_absolute_difference_as_percent_of_the_mean_size": 4.7, "mean_absolute_difference_in_changes_between_members_as_percent_of_their_mean_size": 9.5}, "RPBE against r²SCAN+rVV10": {"on_each_member's_sign": {"agree": 2, "disagree": 0}, "on_each_pair's_order": {"agree": 1, "disagree": 0}, "mean_difference": -0.775, "mean_absolute_difference_as_percent_of_the_mean_size": 45.2, "mean_absolute_difference_in_changes_between_members_as_percent_of_their_mean_size": 528.6}}}, {"quantity": "the adsorption energy, in eV", "methods_and_checks": ["A model of a step in thermal atomic layer etching. Materials and reagents are varied systematically, so this pair needn't be a known or workable etch. A star marks what is bound to the surface. Each gas is the one written molecule, though some would condense or form dimers, as those of Al and Ga do strongly. Plane-wave PAW DFT on slabs in the DFT code, with no zero-point terms. A learned potential proposed the structures, r²SCAN+rVV10 converged them, and any other method is a single point on those. This sort missed our check against the temperatures at which chlorosilanes begin to exchange Cl for F on fluoride powders, which tests only an order. Over 14 cases, the path's highest point over the free reagent in r²SCAN+rVV10 put 16 of 22 like pairs (73%) in the measured order, where the mark was 75% and chance gives 50%. No other reagent or sort of surface was tested. Si(CH₃)₄, which doesn't react, lay above SiCl₄ on 5 of the 5 fluorides that have both values, where the mark was 5 of 6. No single step's measured barrier was found. RPBE has no dispersion term, so can put a state that dispersion binds, as it does a large adsorbed molecule, far too high. The methods' agreement is therefore also counted without it. A search with twice the effort and another seed led DFT to a highest saddle or a product over 0.1 eV lower in 8 of 28 repeated cases (by up to 1.19 eV), and to another sort of outcome in 3. On bare oxides alone, it found a lower one in 4 of 7. "], "members": [{"member": "MgF₂", "note": "F* + TiCl₄ → Cl* + TiFCl₃. The gas is bound as an adduct, by its Ti to the surface's F. Once the gas had left, the ligand moved to another atom. Its own record lists a doubt.", "r²SCAN+rVV10": -1.47, "HSE06-D3(BJ)": -1.49, "rev-vdW-DF2": -1.08, "RPBE": 0.17, "ωB97M-V": -1.46}, {"member": "ZnF₂", "note": "F* + TiCl₄ → Cl* + TiFCl₃. The gas is bound as an adduct, by its Ti to the surface's F. Its own record lists a doubt.", "r²SCAN+rVV10": -1.55, "HSE06-D3(BJ)": -1.44, "rev-vdW-DF2": -1.15, "RPBE": 0.17, "ωB97M-V": -1.55}], "agreement": {"margin": 0.03, "all methods but RPBE": {"on_each_member's_sign": {"agree": 2, "disagree": 0}, "on_each_pair's_order": {"agree": 0, "disagree": 1}}, "all methods": {"on_each_member's_sign": {"agree": 0, "disagree": 2}, "on_each_pair's_order": {"agree": 0, "disagree": 1}}, "HSE06-D3(BJ) against r²SCAN+rVV10": {"on_each_member's_sign": {"agree": 2, "disagree": 0}, "on_each_pair's_order": {"agree": 0, "disagree": 1}, "mean_difference": 0.045, "mean_absolute_difference_as_percent_of_the_mean_size": 4.3, "mean_absolute_difference_in_changes_between_members_as_percent_of_their_mean_size": 162.5}, "rev-vdW-DF2 against r²SCAN+rVV10": {"on_each_member's_sign": {"agree": 2, "disagree": 0}, "on_each_pair's_order": {"agree": 1, "disagree": 0}, "mean_difference": 0.395, "mean_absolute_difference_as_percent_of_the_mean_size": 26.2, "mean_absolute_difference_in_changes_between_members_as_percent_of_their_mean_size": 12.5}, "ωB97M-V against r²SCAN+rVV10": {"on_each_member's_sign": {"agree": 2, "disagree": 0}, "on_each_pair's_order": {"agree": 1, "disagree": 0}, "mean_difference": 0.005, "mean_absolute_difference_as_percent_of_the_mean_size": 0.3, "mean_absolute_difference_in_changes_between_members_as_percent_of_their_mean_size": 12.5}, "RPBE against r²SCAN+rVV10": {"on_each_member's_sign": {"agree": 0, "disagree": 2}, "on_each_pair's_order": {"agree": 0, "disagree": 0, "too_close_to_tell": 1}, "mean_difference": 1.68, "mean_absolute_difference_as_percent_of_the_mean_size": 111.3, "mean_absolute_difference_in_changes_between_members_as_percent_of_their_mean_size": 100.0}}}, {"quantity": "the reaction energy, in eV", "methods_and_checks": ["A model of a step in thermal atomic layer etching. Materials and reagents are varied systematically, so this pair needn't be a known or workable etch. A star marks what is bound to the surface. Each gas is the one written molecule, though some would condense or form dimers, as those of Al and Ga do strongly. Plane-wave PAW DFT on slabs in the DFT code, with no zero-point terms. A learned potential proposed the structures, r²SCAN+rVV10 converged them, and any other method is a single point on those. This sort missed our check against the temperatures at which chlorosilanes begin to exchange Cl for F on fluoride powders, which tests only an order. Over 14 cases, the path's highest point over the free reagent in r²SCAN+rVV10 put 16 of 22 like pairs (73%) in the measured order, where the mark was 75% and chance gives 50%. No other reagent or sort of surface was tested. Si(CH₃)₄, which doesn't react, lay above SiCl₄ on 5 of the 5 fluorides that have both values, where the mark was 5 of 6. No single step's measured barrier was found. RPBE has no dispersion term, so can put a state that dispersion binds, as it does a large adsorbed molecule, far too high. The methods' agreement is therefore also counted without it. A search with twice the effort and another seed led DFT to a highest saddle or a product over 0.1 eV lower in 8 of 28 repeated cases (by up to 1.19 eV), and to another sort of outcome in 3. On bare oxides alone, it found a lower one in 4 of 7. "], "members": [{"member": "MgF₂", "note": "F* + TiCl₄ → Cl* + TiFCl₃. Once the gas had left, the ligand moved to another atom. A first search with the ligand held on the reacting atom put it 0.5 eV higher in r²SCAN+rVV10. Its own record lists a doubt.", "r²SCAN+rVV10": 0.14, "HSE06-D3(BJ)": 0.08, "rev-vdW-DF2": 0.21, "RPBE": 0.28, "ωB97M-V": 0.08}, {"member": "ZnF₂", "note": "F* + TiCl₄ → Cl* + TiFCl₃. The surface after is in the lowest form that was found with the ligand on that atom, and not the path's own. Its own record lists a doubt.", "r²SCAN+rVV10": -0.47, "rev-vdW-DF2": -0.49, "RPBE": -0.33, "HSE06-D3(BJ)": -0.44, "ωB97M-V": -0.53}], "agreement": {"margin": 0.03, "all methods but RPBE": {"on_each_member's_sign": {"agree": 2, "disagree": 0}, "on_each_pair's_order": {"agree": 1, "disagree": 0}}, "all methods": {"on_each_member's_sign": {"agree": 2, "disagree": 0}, "on_each_pair's_order": {"agree": 1, "disagree": 0}}, "HSE06-D3(BJ) against r²SCAN+rVV10": {"on_each_member's_sign": {"agree": 2, "disagree": 0}, "on_each_pair's_order": {"agree": 1, "disagree": 0}, "mean_difference": -0.015, "mean_absolute_difference_as_percent_of_the_mean_size": 14.8, "mean_absolute_difference_in_changes_between_members_as_percent_of_their_mean_size": 14.8}, "rev-vdW-DF2 against r²SCAN+rVV10": {"on_each_member's_sign": {"agree": 2, "disagree": 0}, "on_each_pair's_order": {"agree": 1, "disagree": 0}, "mean_difference": 0.025, "mean_absolute_difference_as_percent_of_the_mean_size": 14.8, "mean_absolute_difference_in_changes_between_members_as_percent_of_their_mean_size": 14.8}, "ωB97M-V against r²SCAN+rVV10": {"on_each_member's_sign": {"agree": 2, "disagree": 0}, "on_each_pair's_order": {"agree": 1, "disagree": 0}, "mean_difference": -0.06, "mean_absolute_difference_as_percent_of_the_mean_size": 19.7, "mean_absolute_difference_in_changes_between_members_as_percent_of_their_mean_size": 0.0}, "RPBE against r²SCAN+rVV10": {"on_each_member's_sign": {"agree": 2, "disagree": 0}, "on_each_pair's_order": {"agree": 1, "disagree": 0}, "mean_difference": 0.14, "mean_absolute_difference_as_percent_of_the_mean_size": 45.9, "mean_absolute_difference_in_changes_between_members_as_percent_of_their_mean_size": 0.0}}}]}